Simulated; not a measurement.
{"formula": "BaAl(BO3)F2", "space_group": "P-62c", "property": "point defect", "of": {"defect": "Mg on Al's site"}, "method": {"name": "HSE06 supercell at one k-point, with the atoms held where r²SCAN left them after a search in PBEsol, and corrected for its size", "program": "VASP 6.6.1, with our DFT code for the band gap and the permittivities, and pydefect 0.10.1 for the correction", "known_error": "Only two deep acceptors' levels were checked, which were 0.06 and 0.13 eV deeper than measured; it binds localised holes less deeply than our study in r²SCAN, by up to 2 eV in the widest gaps."}, "notes": ["Charges from +1 to −1 were calculated, in a supercell of 64 atoms whose images lie 9.8 Å apart. There, at one mean-value k-point, away from Γ, VASP relaxed nine defect structures with PBEsol, and then, with r²SCAN, the best at each charge that the defect held. A relaxation stops, often at its first step in the second functional, once it is predicted to gain under 4 meV more in the first or 8 meV in the second, and that gain is counted. One that runs out of steps may have up to 50 meV left. The size correction (after Kumagai and Oba) uses a static permittivity of 8.7 to 9.3 by axis.", "Each charge's spin was chosen at a k-point that splits degenerate levels, and in PBEsol unless another came close there, so a higher one may be the true one. Only the nearest neighbours are listed, so longer bonds may be left out.", "The remaining notes are on the crystal's structure and ground state.", "The gap in r²SCAN is typically 20 to 30% too narrow, by our tests."], "caution": "Some of these results are doubtful; see the notes after them.", "structure": {"cell": {"a": 4.887, "c": 9.373}, "sites": [["Ba", "2a", 0, 0, 0], ["Al", "2c", "1/3", "2/3", 0.25], ["B", "2d", "2/3", "1/3", 0.25], ["O", "6h", 0.3829, 0.0555, 0.25], ["F", "4f", "1/3", "2/3", 0.0538]], "relaxed_in": "r²SCAN", "starting_structure": "a measured one from the Crystallography Open Database"}, "values": {"host_band_gap_eV": 8.3, "stable_charges": null, "transition_levels": [{"charges": "+1/0", "above_valence_band_eV": null, "below_conduction_band_eV": null}, {"charges": "0/-1", "above_valence_band_eV": 1.21, "below_conduction_band_eV": 7.09}]}, "ground_state": {"method": "r²SCAN", "program": "our DFT code", "energy_above_hull_meV_per_atom": 0, "magnetic_order": "none"}, "notes_on_the_results": {"notes": ["VASP then ran HSE06 on three of the defect's structures and on the perfect cell, with the atoms held. Those are the states that were stable in r²SCAN or might become so, and the hybrid hasn't tested any other charge. The valence-band top is the perfect cell's highest level, moved by r²SCAN's step from its k-point to the true top, and the gap of 8.3 eV is HSE06's by our DFT code.", "The study in r²SCAN has these doubts. At a charge of +1 the second hole comes out 1.99 eV less deep than the first, but from plain r²SCAN, which tends to spread such carriers. So that charge may well lie lower, and its energy and levels aren't settled. By this method a hole also traps itself in the perfect crystal, by 1.19 eV, so no more than the rest of its depth binds it to the defect. The hybrid ran only on its structures, so a level beside a charge of +1 isn't settled here either.", "As the Fermi level rises through the gap, the defect's charge seems to go from +1 to 0, then −1. (+1/0) isn't settled, and came out 0.51 eV above the valence-band top and 7.79 eV below the conduction-band bottom. (0/−1) lies 1.21 eV above the valence-band top and 7.09 eV below the conduction-band bottom.", "Counting from the valence-band top, the study from r²SCAN's energies, in the same gap, has (+1/0) unsettled at 0.22 eV; (0/−1) at 2.21 eV. That study's energy at a charge of 0 isn't plain r²SCAN's, whose self-interaction tends to spread a carrier. The trapped hole's energy is taken from its orbital, as calculated in the same structure without that carrier. Not all of that study's levels are settled.", "At a charge of −1, it has 3 O at 1.94 Å and 2 F at 1.99 Å, where Al had 3 O at 1.79 Å and 2 F at 1.84 Å. At a charge of 0, with one unpaired electron and 61% of the atoms' spin on one O, it has 3 O at 1.93 to 2.09 Å and 2 F at 1.93 Å, where Al had 3 O at 1.79 Å and 2 F at 1.84 Å. At a charge of +1, with two unpaired electrons and 87% of the atoms' spin on six O, it has 2 F at 1.91 Å and 3 O at 2.00 Å, where Al had 3 O at 1.79 Å and 2 F at 1.84 Å.", "With self-interaction taken out, the study in r²SCAN traps a hole 2.21 eV from the valence-band top, at a charge of 0. Methods can differ by half an eV or more on such a carrier, even on one structure.", "HSE06 often makes so wide a gap too narrow, by a few tenths of an eV or, in the widest, by over 2 eV, so levels may lie further from one edge or both than is given, and one just inside the true gap may be missed.", "The remaining notes are on the crystal's structure and ground state.", "The crystal's relaxation began in space group P-6 with 16 atoms in the primitive cell, and ended within 0.03 Å of the higher symmetry of space group P-62c."]}, "run_times": {"this_property": ["Our DFT code, r²SCAN single point (16 atoms, 75 k-points): 14 s on 4 vCPUs (AMD EPYC).", "Our DFT code, HSE06 single point with band energies (16 atoms, 32 k-points, bands at 2 k-points): 30 s on 16 vCPUs (AMD EPYC).", "Our DFT code, r²SCAN single point with band energies (16 atoms, 108 k-points, bands at 4 k-points): 13 s on 4 vCPUs (AMD EPYC).", "Our DFT code, r²SCAN DFPT Γ-point phonons, permittivity and Born charges with their ground state (16 atoms, 75 k-points, further k-points of its own for the field's response): 26 s on 16 vCPUs (AMD EPYC).", "pydefect, finite-size charge corrections, 16 runs: 3 to 4 s each on 4 vCPUs (AMD EPYC), summing to 52 s.", "Its runs, timed or not, include those on the perfect crystal, and the semilocal search for the defect's structures."]}}